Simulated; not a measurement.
{"formula": "Ba2TiMoO6", "space_group": "I4/mmm", "property": "Bader charges", "method": {"name": "r²SCAN+U (U = 1.4 eV on Ti and 2.7 eV on Mo), with Bader's analysis of the density", "program": "our DFT code", "known_error": "In our tests on over 100 crystals, our DFT code's and VASP's mean charges of an element differed by 0.01 e in the median, and by about 0.3 e at most, in perchlorates, where our DFT code's match a calculation with all the electrons."}, "notes": ["A Bader charge is not an oxidation state: in a salt it's usually smaller, and in an alloy it also counts how the atoms share the space.", "Our own script averages the atoms' charges, and gives any maximum of the density on a bond between two like atoms of a non-metal or metalloid to those atoms.", "The remaining notes are on the crystal's structure and ground state.", "The gap in r²SCAN+U may be too narrow, but a U on Mo or W can also open a gap in a crystal that is really a metal.", "r²SCAN+U can choose the wrong magnetic order, or give one to a crystal that really has none.", "With a U, an order of the d orbitals can distort a crystal far more than it really does."], "structure": {"cell": {"a": 5.681, "c": 8.179}, "sites": [["Ba", "4d", 0, 0.5, 0.25], ["Ti", "2a", 0, 0, 0], ["Mo", "2b", 0, 0, 0.5], ["O", "4e", 0, 0, 0.241], ["O", "8h", 0.2487, 0.2487, 0]], "relaxed_in": "r²SCAN+U (U = 1.4 eV on Ti and 2.7 eV on Mo)", "starting_structure": "a calculated one from the Open Quantum Materials Database"}, "values": {"mean_charges_e": {"Ba": 1.58, "Ti": 2.35, "Mo": 2.33, "O": -1.31}, "mean_basin_volumes_Å3": {"Ba": 20.6, "Ti": 6.9, "Mo": 10.3, "O": 12.2}}, "ground_state": {"method": "r²SCAN+U", "program": "our DFT code", "energy_above_hull_meV_per_atom": 6, "magnetic_order": "antiferromagnetic"}, "notes_on_the_results": {"notes": ["The remaining notes are on the crystal's structure and ground state.", "The crystal's relaxation began in space group Fm-3m with 10 atoms in the primitive cell, and didn't keep that symmetry."]}, "run_times": {"this_property": ["Our DFT code, r²SCAN+U single point with Bader charges (20 atoms, 150 k-points, spin-polarised): 28 s on 16 vCPUs (AMD EPYC)."]}}